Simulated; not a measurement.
{"formula": "Cs3Sb2", "space_group": "C2/c", "property": "relaxed structure and formation energy", "method": {"name": "r²SCAN+rVV10", "program": "dft", "known_error": "On compounds with a large volume per atom in our tests, it missed measured formation enthalpies by 0.06 eV per atom and volumes by 1.7% on average. Its competing phases and elements may have used any of our builds. Put on one zero, their energies agreed within 0.13 meV per atom in nine of ten, but about one magnetic run in fifty ended in another state."}, "notes": ["A learned potential took the relaxation's first steps, and DFT finished it. No distortion of lower symmetry was looked for, except any that an order of spins or orbitals brings, so the crystal may be unstable against one.", "The values with spin–orbit coupling rest on a further run, with no atom moved and the spins started along c. All the others leave it out.", "The hull is built from a list of measured and predicted phases of these elements, in the same method. Most of those were relaxed by a learned potential and then loosely by DFT, which in a few left the potential's cell as it was.", "The states at the Fermi level are averaged over about 0.1 eV.", "A label such as Cs1 counts that element's sites, in the structure's order.", "The formation energy is relative to bcc Cs and rhombohedral Sb.", "Our list of phases has no other structure of this formula, so none was compared."], "caution": "Some of these results are doubtful; see the notes after them.", "structure": {"cell": {"a": 9.866, "b": 10.001, "c": 10.027, "beta": 103.63}, "sites": [["Cs", "4e", 0, 0.1641, 0.25], ["Cs", "8f", 0.2148, 0.4533, 0.988], ["Sb", "8f", 0.0919, 0.2191, 0.6644]], "relaxed_in": "r²SCAN+rVV10", "before_relaxation": {"source": "a calculated one, made by putting other elements into a structure from the Materials Project or the Crystallography Open Database and relaxing it with the learned potential PET-OMat", "space_group": "C2/c", "cell": {"a": 10.038, "b": 10.446, "c": 10.124, "beta": 104.43}, "sites": [["Cs", "4e", 0, 0.1585, 0.25], ["Cs", "8f", 0.2106, 0.4524, 0.9827], ["Sb", "8f", 0.0911, 0.2149, 0.6645]]}}, "values": {"formation_energy_eV_per_atom": -0.601, "energy_above_hull_meV_per_atom": 21, "cohesive_energy_eV_per_atom": 2.19, "band_gap_eV": 0.0, "states_at_fermi_level_per_eV_per_atom": 0.62, "unenhanced_sommerfeld_coefficient_mJ_per_K2_per_mol_of_atoms": 1.46, "density_g_per_cm3": 4.44, "volume_Å3_per_atom": 48.07, "magnetic_order": "ferromagnetic", "kind_of_order_is_decided_in_this_method": false, "net_moment_μB_per_formula_unit": 1.0, "formation_energy_with_spin_orbit_eV_per_atom": -0.61, "band_gap_with_spin_orbit_eV": 0.0, "states_at_fermi_level_with_spin_orbit_per_eV_per_atom": 0.69, "dimensions_of_bonding": 3, "is_polar": false, "nearest_neighbours_Å": {"Sb–Sb": 2.77, "Cs–Sb": 3.8, "Cs–Cs": 3.97}, "neighbours": {"Cs1": "8 Cs at 3.97 to 4.74 Å and 6 Sb at 4.08 Å", "Cs2": "6 Sb at 3.80 to 4.10 Å and 6 Cs at 3.97 to 4.74 Å", "Sb": "1 Sb at 2.77 Å and 9 Cs at 3.80 to 4.10 Å"}, "lowest_mixture_of_other_formulas": [{"formula": "Cs5Sb4", "space_group": "C2/m", "share_of_atoms": 0.6, "formation_energy_eV_per_atom": -0.626, "structure_is_by_analogy": true}, {"formula": "Cs2Sb", "space_group": "Pnma", "share_of_atoms": 0.4, "formation_energy_eV_per_atom": -0.616, "structure_is_from": "the Materials Project"}], "energy_above_that_mixture_meV_per_atom": 21}, "notes_on_the_results": {"notes": ["The relaxed crystal is itself among the listed phases, one built by analogy.", "The magnetic order is undecided, since a rougher run with opposed spins, which are slight within the atomic spheres, ended near or below parallel spins and wasn't followed up. DFT often gives a metal weak moments that the real one lacks, so this one's may not be real."]}, "run_times": {"relaxation_and_ground_state": ["The learned potential PET-MAD, first guess at the structure, which DFT may not use (10 atoms): 14 s on 4 vCPUs (AMD EPYC).", "r²SCAN+rVV10 single point, 2 runs (10 atoms): 18 s (24 k-points, spin-polarised) and 20 s (75 k-points, light settings) on 4 vCPUs (Intel Xeon).", "r²SCAN+rVV10 single point, 10 runs (spin-polarised, light settings): from 10 s to 61 s (both of those: 10 atoms, 75 k-points) on 16 vCPUs (Intel Xeon), summing to 4.0 min.", "r²SCAN+rVV10 relaxation, 3 runs (10 atoms): from 14 s (196 k-points, 6 steps) to 47 s (72 k-points, spin-polarised, 7 steps) on 16 vCPUs, summing to 96 s.", "r²SCAN+rVV10 single point with band energies, 3 runs (10 atoms, 196 k-points, spin-polarised): from 37 s (bands at 37 k-points) to 41 s (bands at 26 k-points) on 16 vCPUs (Intel Xeon), summing to 2.0 min.", "r²SCAN+rVV10 single point with density of states (10 atoms, 45 k-points, 360-point k-mesh for the density of states, spin-polarised): 34 s on 16 vCPUs (Intel Xeon).", "r²SCAN+rVV10+SOC single point with density of states (10 atoms, 45 k-points, 360-point k-mesh for the density of states): 45 s on 16 vCPUs (AMD EPYC).", "Together these used 2.4 vCPU-hours."]}}